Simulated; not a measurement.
{"formula": "CeRhH", "space_group": "Cmc2_1", "property": "Bader charges", "method": {"name": "r²SCAN, with Bader's analysis of the density", "program": "our DFT code", "known_error": "In our tests on over 100 crystals, our DFT code's and VASP's mean charges of an element differed by 0.01 e in the median, and by about 0.3 e at most, in perchlorates, where our DFT code's match a calculation with all the electrons."}, "notes": ["A Bader charge is not an oxidation state: in a salt it's usually smaller, and in an alloy it also counts how the atoms share the space.", "Our own script averages the atoms' charges, and gives any maximum of the density on a bond between two like atoms of a non-metal or metalloid to those atoms.", "Electrons between the atoms, as in an electride, count as an atom's unless the density has a maximum there.", "The remaining notes are on the crystal's structure and ground state.", "r²SCAN leaves the 4f electron of trivalent Ce at the Fermi level, which can make an insulator a metal. A partly filled 4f shell has several states in r²SCAN, and a calculation can end in one that is up to 0.1 eV per atom above the lowest.", "r²SCAN can give a metal moments that are too large, or that the real one lacks, and can choose the wrong order."], "caution": "The crystal's structure or ground state is in some doubt; see the notes after the results.", "values": {"mean_charges_e": {"Ce": 1.47, "Rh": -1.0, "H": -0.47}, "mean_basin_volumes_Å3": {"Ce": 20.6, "Rh": 22.6, "H": 7.7}}, "structure": {"cell": {"a": 3.831, "b": 13.092, "c": 4.054}, "sites": [["Ce", "4a", 0, 0.123, 0], ["Rh", "4a", 0, 0.417, 0.0347], ["H", "4a", 0, 0.3021, 0.8506]], "relaxed_in": "r²SCAN", "starting_structure": "a calculated one from the Alexandria database"}, "ground_state": {"method": "r²SCAN", "program": "our DFT code", "energy_above_hull_meV_per_atom": 53, "magnetic_order": "ferromagnetic", "kind_of_order_is_decided_in_this_method": false}, "notes_on_the_results": {"notes": ["The remaining notes are on the crystal's structure and ground state.", "The magnetic order is undecided, since the states that were compared may fill their orbitals differently."]}, "run_times": {"this_property": ["Our DFT code, r²SCAN single point with Bader charges (6 atoms, 900 k-points, spin-polarised): 8.9 min on 4 vCPUs (Intel Xeon)."]}}